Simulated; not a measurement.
{"formula": "PuBr2Cl3", "space_group": "Cm", "property": "band gap", "method": {"name": "HSE06, without phonons or spin–orbit coupling", "program": "dft", "known_error": "We have no test on such magnets, and in our tests on four magnetic dioxides of actinides HSE06 missed the measured gap by 0.3 eV on average."}, "notes": ["Whether the gap is direct is judged in the zone of the magnetic cell, which is twice as large as the crystal's primitive cell and folds its bands.", "Spin–orbit coupling, which is left out, splits a partly filled f shell, and may change this gap markedly.", "The remaining notes are on the crystal's structure and ground state.", "A partly filled 5f shell has several states in r²SCAN, and a calculation can end in one that is up to 0.1 eV per atom above the lowest, with another gap and another ranking of the magnetic orders. An order of the 5f electrons can distort a crystal far more here than it really does: in our tests it strained a cubic one by 3.5%.", "r²SCAN puts the filled 5f levels of plutonium too high and the empty ones too low, so the real gap may be much wider than r²SCAN's, as it was by 1.5 to 2 eV in our tests of three dioxides.", "r²SCAN+rVV10 can choose the wrong magnetic order, or give one to a crystal that really has none."], "caution": "The crystal's structure or ground state is in some doubt; see the notes after the results.", "structure": {"cell": {"a": 11.729, "b": 5.328, "c": 8.289, "beta": 134.83}, "sites": [["Pu", "2a", 0, 0, 0], ["Br", "2a", 0.0905, 0, 0.7867], ["Br", "2a", 0.3043, 0, 0.3859], ["Cl", "2a", 0.5046, 0, 0.0032], ["Cl", "2a", 0.7167, 0, 0.6311], ["Cl", "2a", 0.9218, 0, 0.208]], "relaxed_in": "r²SCAN+rVV10", "starting_structure": "a calculated one from the Alexandria database"}, "values": {"band_gap_eV": 1.5, "gap_type": "indirect, but nearly direct", "least_direct_gap_eV": 1.51, "band_gap_with_spin_orbit_eV": null}, "ground_state": {"method": "r²SCAN+rVV10", "program": "dft", "energy_above_hull_meV_per_atom": 172, "band_gap_eV": 0.84, "band_gap_with_spin_orbit_eV": 0.76, "magnetic_order": "antiferromagnetic"}, "notes_on_the_results": {"notes": ["HSE06 with spin–orbit coupling isn't set up here for magnets. The change that the coupling makes in r²SCAN+rVV10 would leave a gap of 1.42 eV, but what it does to this partly filled shell there needn't hold in HSE06.", "The remaining notes are on the crystal's structure and ground state.", "The crystal's relaxation began in space group Imm2 with 6 atoms in the primitive cell, and didn't keep that symmetry.", "The ground state's moments on plutonium are the spins alone, without the orbital moments that spin–orbit coupling brings. The real moments on plutonium, and their order, may be quite different, or they may vanish."]}, "run_times": {"this_property": ["HSE06 single point with band energies, 2 runs (12 atoms, 24 k-points, bands at 7 k-points, spin-polarised): 33 min each on 16 vCPUs (Intel Xeon).", "PBEsol+U single point (12 atoms, 12 k-points, spin-polarised): 57 s on 4 vCPUs (Intel Xeon).", "PBEsol+U single point, 5 runs (12 atoms, 12 k-points, spin-polarised): 10 to 19 s each on 16 vCPUs (Intel Xeon), summing to 64 s.", "PBEsol+U search for the lowest filling of the orbitals (12 atoms, 12 k-points, spin-polarised, light settings): 64 s on 4 vCPUs (Intel Xeon).", "Together these used 18 vCPU-hours."]}}